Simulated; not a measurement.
{"formula": "Sb2S3", "space_group": "Pnma", "property": "the optical frequencies, with the atoms that move in each", "method": {"name": "lattice dynamics at Γ, starting from the crystal as relaxed in optB88-vdW", "program": "VASP 6.6.1", "run_in": "optB88-vdW", "as_run": ["VASP calculated the vibrations at Γ from displacements in optB88-vdW, for the relaxed crystal."], "in_general": "The harmonic frequencies at the zone centre of the primitive cell are calculated in the ground state's own method and magnetic order, for a metal or an insulator. They leave out the longitudinal shift, anharmonicity and the rest of the zone, so they can't show that a crystal is stable. Against 15 or more crystals' measurements, r²SCAN's and HSE06's highest frequency was typically 2 or 3% off, more if soft. Our DFT code gives the force constants, or VASP the forces on displaced atoms, from which our own scripts take them. The scripts impose the crystal's symmetry and the acoustic sum rule, and find the modes."}, "notes": ["VASP calculated the vibrations at Γ from displacements in optB88-vdW, for the relaxed crystal."], "structure": {"cell": {"a": 11.513, "b": 3.893, "c": 11.209}, "sites": [["Sb", "4c", 0.0265, 0.25, 0.1728], ["Sb", "4c", 0.3506, 0.25, 0.9645], ["S", "4c", 0.0498, 0.25, 0.6251], ["S", "4c", 0.2076, 0.25, 0.308], ["S", "4c", 0.3757, 0.25, 0.5591]], "relaxed_in": "optB88-vdW", "starting_structure": "a measured one from the Crystallography Open Database"}, "values": {"lowest_optical_vibration_at_Γ_in_cm⁻¹": 21, "highest_vibration_at_Γ_without_the_longitudinal_shift_in_cm⁻¹": 319}, "notes_on_the_results": {"notes": ["Optical vibrations at Γ in cm⁻¹, each with the element that has the largest share of its kinetic energy: 21 (81% Sb), 33 (78% Sb), 39 (97% Sb), 41 (97% Sb), 44 (87% Sb), 46 (74% Sb), 50 (89% Sb), 50 (90% Sb), 53 (90% Sb), 60 (90% Sb), 60 (90% Sb), 62 (74% Sb), 70 (77% Sb), 72 (83% Sb), 73 (58% Sb), 81 (56% Sb), 89 (79% Sb), 100 (84% Sb), 106 (72% S), 111 (82% Sb), 115 (90% Sb), 116 (81% S), 119 (54% S), 123 (83% Sb), 125 (66% S), 153 (97% S), 154 (96% S), 175 (99% S), 180 (96% S), 181 (100% S), 182 (96% S), 190 (93% S), 194 (94% S), 196 (98% S), 197 (85% S), 198 (85% S), 198 (99% S), 209 (91% S), 211 (91% S), 220 (94% S), 221 (95% S), 235 (85% S), 238 (89% S), 244 (86% S), 245 (82% S), 246 (87% S), 250 (88% S), 262 (85% S), 275 (85% S), 277 (92% S), 283 (87% S), 289 (88% S), 292 (85% S), 292 (84% S), 294 (84% S), 305 (79% S), 319 (80% S). In a polar crystal these are the transverse frequencies.", "Each element's frequency in cm⁻¹, if one of its atoms moved in every primitive cell, all in step, with the other atoms held, as a root mean square over sites and directions: Sb 115 and S 212. That leaves out the forces between an atom and its own copies, the nearest 3.9 Å away, so an atom that moved alone could be far faster. The root mean square of all the frequencies at Γ, with the three acoustic ones as zero, is 180 cm⁻¹."]}, "run_times": {"this_calculation": ["VASP, optB88-vdW forces in one displaced cell for Γ phonons, 40 runs (20 atoms): from 4.4 min (60 k-points) to 20 min (162 k-points) on 16 vCPUs, summing to 6.7 h."]}}